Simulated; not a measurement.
{"formula": "Sr6YAl(BO3)6", "space_group": "R-3", "property": "band gap", "method": {"name": "HSE06, without phonons or spin–orbit coupling, but for the values that name the coupling", "program": "dft"}, "notes": ["HSE06's band edges were sought on its k-mesh, at points where the ground state's bands lie at or near their edges, and where its own levels pointed to a narrower gap. So a place that symmetry doesn't fix is usually taken from those bands, and is only rough.", "Coordinates of k are in the reciprocal axes of the conventional cell."], "values": {"band_gap_eV": 6.82, "gap_type": "indirect, but nearly direct", "valence_top_at": "near k = (0.67, −0.56, 0.17)", "conduction_bottom_at": "Γ", "least_direct_gap_eV": 6.85, "least_direct_gap_at": "Γ", "band_gap_with_spin_orbit_eV": 6.82}, "structure": {"cell": {"a": 12.163, "c": 9.088}, "sites": [["Sr", "18f", 0.042, 0.4724, 0.3045], ["Y", "3a", 0, 0, 0], ["Al", "3b", 0, 0, 0.5], ["B", "18f", 0.0573, 0.1901, 0.2439], ["O", "18f", 0.0088, 0.2633, 0.1949], ["O", "18f", 0.0312, 0.8701, 0.151], ["O", "18f", 0.0412, 0.1494, 0.3884]], "relaxed_in": "r²SCAN", "starting_structure": "a calculated one from the Materials Cloud three-dimensional crystals database, as copied in the data set Massive Atomic Diversity"}, "ground_state": {"method": "r²SCAN", "program": "dft", "energy_above_hull_meV_per_atom": 0, "band_gap_eV": 5.74, "magnetic_order": "none"}, "notes_on_the_results": {"notes": ["Spin–orbit coupling doesn't change the gap in r²SCAN on this structure, and so is taken not to change HSE06's."], "on_the_method": {"known_error": "In our tests on 19 crystals other than halides to which it gave over 6 eV, HSE06 missed the measured gap, mostly an edge of absorption, by 0.65 eV on average, and was usually too narrow."}}, "run_times": {"this_property": ["HSE06 single point with band energies (32 atoms, 3×3×3 k-mesh, bands at 1 k-point): 65 s on 16 vCPUs (AMD EPYC).", "r²SCAN+SOC single point with band energies (32 atoms, 3×3×3 k-mesh, with a search for the band edges): 7.5 min on 16 vCPUs (AMD EPYC).", "Together these used 2.3 vCPU-hours.", "Of these, the runs added for a study of the band edges with spin–orbit coupling used 2.0 vCPU-hours."]}}